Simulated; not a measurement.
{"formula": "TaMoO4", "space_group": "Cmmm", "property": "electric field gradients and quadrupole couplings", "method": {"name": "r²SCAN+U (U = 2.7 eV on Mo)", "program": "dft", "known_error": "In our tests on 74 crystals, none a known magnet or with a U, 83 quadrupole couplings lay typically 10% from the measured ones, but small ones can be far off, and in four salts with nearly degenerate d orbitals Fe's Mössbauer splittings were mostly 1.6 to 3 times too large."}, "notes": ["The gradients are for atoms at rest. Vzz is the tensor's principal value of largest size. A coupling is the size of eQVzz/h, for the isotope's tabulated quadrupole moment Q (Stone, IAEA, INDC(NDS)-0833, 2021). A site's number counts its element's sites in the structure's order.", "Spin–orbit coupling is left out, which can move the gradients at and beside Ta. In our tests it moved some heavy elements' by next to nothing, and Bi's in Bi₂Se₃ by over half.", "The gradients are those of the magnetic state, whose order, uneven filling of the orbitals or slight distortion can give a site a gradient or an asymmetry that the structure's symmetry forbids. Where it makes a site's atoms differ, the largest is given. An NQR line leaves out the hyperfine field of that order, which would split it.", "The remaining notes are on the crystal's structure and ground state.", "The gap in r²SCAN+U may be too narrow, but a U on Mo or W can also open a gap in a crystal that is really a metal.", "r²SCAN+U can choose the wrong magnetic order, or give one to a crystal that really has none."], "caution": "Some of these results are doubtful; see the notes after them.", "values": {"sites": {"Ta": {"Vzz_1e21_V_per_m2": -30.8, "asymmetry": 0.92, "isotope": "181Ta", "quadrupole_coupling_size_MHz": 2361, "highest_NQR_line_MHz": 460}, "Mo": {"Vzz_1e21_V_per_m2": 4.88, "asymmetry": 0.07, "isotope": "95Mo", "quadrupole_coupling_size_MHz": 2.6, "highest_NQR_line_MHz": 0.778}, "O1": {"Vzz_1e21_V_per_m2": -3.19, "asymmetry": 0.1, "Vzz_axis": "along b", "isotope": "17O", "quadrupole_coupling_size_MHz": 1.98, "highest_NQR_line_MHz": 0.592}, "O2": {"Vzz_1e21_V_per_m2": -4.9, "asymmetry": 0.53, "Vzz_axis": "along a", "isotope": "17O", "quadrupole_coupling_size_MHz": 3.04, "highest_NQR_line_MHz": 0.868}}}, "structure": {"cell": {"a": 6.749, "b": 6.831, "c": 3.122}, "sites": [["Ta", "2a", 0, 0, 0], ["Mo", "2c", 0.5, 0, 0.5], ["O", "4g", 0.2895, 0, 0], ["O", "4j", 0, 0.1863, 0.5]], "relaxed_in": "r²SCAN+U (U = 2.7 eV on Mo)", "starting_structure": "a calculated one from the Alexandria database"}, "ground_state": {"method": "r²SCAN+U", "program": "dft", "energy_above_hull_meV_per_atom": 30, "magnetic_order": "antiferromagnetic"}, "notes_on_the_results": {"notes": ["By Löwdin's projections, O1's p orbital along the axis of Vzz holds 1.73 electrons, and the two across it 1.64 each on average; O2's p orbital along the axis of Vzz holds 1.73 electrons, and the two across it 1.63 each on average. These counts move charge from anions to cations, so they compare only between sites with like neighbours, and to about 0.03 electron. So small an imbalance says little about the gradient.", "Where the asymmetry is near 1, Vzz's sign and axis say little.", "The remaining notes are on the crystal's structure and ground state.", "The crystal lies 30 meV per atom above another structure of this formula, one from our own calculations in space group P-42_1m.", "A U works against bonds between atoms of Mo or W, and favours moments in their place: in our tests with r²SCAN, it removed the pairs of MoO₂'s measured structure, and took the real La₂Mo₂O₇ from 9 to 67 meV per atom above the hull. Here such atoms have moments and lie near enough to bond, so those moments, the structure and any gap may be false, and the crystal may seem more stable than it is."]}, "run_times": {"this_property": ["r²SCAN+U single point with electric field gradients (12 atoms, 256 k-points, spin-polarised): 20 s on 4 vCPUs (AMD EPYC).", "r²SCAN+U single point (12 atoms, 256 k-points, spin-polarised): 40 s on 4 vCPUs (Intel Xeon).", "Together these used 4.0 vCPU-minutes."]}}